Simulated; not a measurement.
{"formula": "Na2HgO2", "space_group": "I4/mmm", "property": "point defect", "of": {"defect": "Cl on O's site"}, "method": {"name": "r²SCAN supercell at one k-point, searched from several starting structures in PBEsol, corrected for its size, and set against HSE06's band edges", "program": "VASP 6.6.1, with our DFT code for the band edges and the permittivity, and pydefect 0.10.1 for the correction"}, "notes": ["Charges from +1 to −1 were calculated, in a supercell of 60 atoms whose images lie 9.8 Å apart. There, at one mean-value k-point, away from Γ, VASP relaxed twelve defect structures with PBEsol, and then, with r²SCAN, the best at each charge that the defect held. A relaxation stops, often at its first step in the second functional, once it is predicted to gain under 4 meV more in the first or 8 meV in the second, and that gain is counted. One that runs out of steps may have up to 50 meV left. The size correction (after Kumagai and Oba) uses a static permittivity of 5.8 to 7.3 by axis.", "The remaining notes are on the crystal's structure and ground state.", "The gap in r²SCAN is typically 20 to 30% too narrow, by our tests."], "caution": "Some of these results are doubtful; see the notes after them.", "structure": {"cell": {"a": 3.388, "c": 13.296}, "sites": [["Na", "4e", 0, 0, 0.3229], ["Hg", "2a", 0, 0, 0], ["O", "4e", 0, 0, 0.1487]], "relaxed_in": "r²SCAN", "starting_structure": "a measured one from the Crystallography Open Database"}, "values": {"host_band_gap_eV": 2.96, "stable_charges": [1, 0, -1], "transition_levels": [{"charges": "+1/0", "above_valence_band_eV": 1.89, "below_conduction_band_eV": 1.07}, {"charges": "0/-1", "above_valence_band_eV": 2.41, "below_conduction_band_eV": 0.54}], "formation_energy_with_fermi_level_at_valence_band_top_eV": {"+1": 0.42, "0": 2.3, "-1": 4.71}, "formation_energy_with_fermi_level_in_mid_gap_eV": 1.9, "growth_for_these_energies": {"favours_the_defect": "most", "chemical_potentials_from_elements_at_0_K_eV": {"Cl": -2.28, "O": -1.1}, "in_equilibrium_with": ["elemental Hg", "solid NaCl from the Materials Project"]}, "unpaired_electrons": {"+1": 0, "0": 1, "-1": 0}, "capture_of_a_carrier": {"charge_before": 0, "captures": "hole", "zero_phonon_line_eV": 1.88, "relaxation_energy_eV": 1.05, "mean_phonon_energy_meV": 27, "huang_rhys_factor": null, "classical_barrier_to_nonradiative_capture_eV": 0.17, "emission_peak_if_radiative_eV": 0.83, "emission_width_at_300_K_eV": 0.57}}, "ground_state": {"method": "r²SCAN", "program": "our DFT code", "energy_above_hull_meV_per_atom": 0, "magnetic_order": "none"}, "notes_on_the_results": {"notes": ["Aligned by the mean electrostatic potential, HSE06's valence-band top lies 0.75 eV below r²SCAN's, and its conduction-band bottom 0.11 eV above r²SCAN's, whose gap is 2.09 eV with the supercell's settings. These values leave out spin–orbit coupling, which narrows the ground state's gap by 0.09 eV. Unless it is said below, a deep level stays put while those edges move, so its depth changes by that edge's shift.", "At a charge of +1, it has 1 Hg at 2.31 Å and 5 Na at 2.60 to 2.68 Å, where O had 1 Hg at 1.98 Å and 5 Na at 2.32 to 2.43 Å. At a charge of 0, with one unpaired electron and 65% of the atoms' spin on one O and one Hg, it has 5 Na at 2.52 to 2.70 Å and 1 Hg at 2.64 Å, where O had 1 Hg at 1.98 Å and 5 Na at 2.32 to 2.43 Å, and one Hg atom has moved 0.9 Å off its site. At a charge of −1, it has 5 Na at 2.50 to 2.71 Å and 1 Hg at 2.78 Å, where O had 1 Hg at 1.98 Å and 5 Na at 2.32 to 2.43 Å, and one Hg atom has moved 1.2 Å off its site.", "At a charge of 0 the defect can capture a hole from the valence-band top, which frees 1.88 eV. The atoms then move, by 11.2 amu^½ Å in mass-weighted distance, and give 1.05 eV to phonons, so the emission peaks at 0.83 eV. Of that relaxation, 0.16 eV is the correction for the cell's size, mostly for the ions' polarisation beyond it. The motion and its forces are only those within the cell. By the forces that set off that motion, the phonons' mean energy is 27 meV, and so the Huang–Rhys factor is 38. That makes the band 0.40 eV wide at half its height in the cold, and 0.57 eV at 300 K. The two states' parabolas cross 0.17 eV up, which is the classical barrier to capture without light. Any error in HSE06's gap passes into these energies. Stiff modes rule the phonons' mean energy, and far softer ones the atoms' motion, so that Huang–Rhys factor can't be trusted. The hole is taken from its band's edge, though by this method it first traps itself in this crystal, by perhaps 0.25 eV, which would lower the zero-phonon line by as much. In our tests in GaN, this method's emission peaks were 0.15 to 0.9 eV too low.", "Cl₂ and O₂ are taken as no richer than at 1000 K and 1 bar, and all else is at 0 K. The supercell's shape and volume were held, and the strain around this Cl reaches its images, so the formation energies may be too high or too low.", "Only the nearest neighbours are listed, so longer bonds may be left out. HSE06 often makes so wide a gap too narrow, by a few tenths of an eV or, in the widest, by over 2 eV, so levels may lie further from one edge or both than is given, and one just inside the true gap may be missed. The edges' error also passes into the formation energies of charged states, and of those with a shallow or localised carrier.", "The remaining notes are on the crystal's structure and ground state.", "Learned potentials relaxed some other structures of this formula and put them higher, and DFT didn't calculate them, so one may still be lower."], "on_the_method": {"known_error": "Twenty donors' levels were 0.15 eV from measured ones on average, but the seven deeper than 0.1 eV were 0.4 off and the worst 1.4; formation energies were 0.5 eV off for Schottky and Frenkel pairs, nearly all in halides, and a like calculation of neutral oxygen vacancies was 0.8 eV off."}}, "run_times": {"this_property": ["Our DFT code, r²SCAN single point (5 atoms, 147 k-points): 3 s on 4 vCPUs (AMD EPYC).", "Our DFT code, HSE06 single point with band energies, 2 runs (5 atoms, 147 k-points): 14 s (bands at 1 k-point) and 19 s (bands at 2 k-points) on 16 vCPUs (AMD EPYC).", "Our DFT code, r²SCAN single point with band energies (5 atoms, 243 k-points, bands at 4 k-points): 5 s on 4 vCPUs (AMD EPYC).", "Our DFT code, r²SCAN DFPT Γ-point phonons, permittivity and Born charges with their ground state (5 atoms, 243 k-points, further k-points of its own for the field's response): 24 s on 4 vCPUs (AMD EPYC).", "pydefect, finite-size charge corrections, 13 runs: 2 to 3 s each on 4 vCPUs (AMD EPYC), summing to 35 s.", "Its runs, timed or not, include those on the perfect crystal, and any on an element, but not those behind its hull of competing phases."]}}